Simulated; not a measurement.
{"formula": "Y3IrCu3", "space_group": "C2/m", "property": "Bader charges", "method": {"name": "r²SCAN, with Bader's analysis of the density", "program": "our DFT code", "known_error": "In our tests on over 100 crystals, our DFT code's and VASP's mean charges of an element differed by 0.01 e in the median, and by about 0.3 e at most, in perchlorates, where our DFT code's match a calculation with all the electrons."}, "notes": ["Sites are numbered by element in the order of the structure's list, and are given only where an element's atoms differ by 0.05 e or more.", "A Bader charge is not an oxidation state: in a salt it's usually smaller, and in an alloy it also counts how the atoms share the space.", "Our own script averages the atoms' charges, and gives any maximum of the density on a bond between two like atoms of a non-metal or metalloid to those atoms.", "Electrons between the atoms, as in an electride, count as an atom's unless the density has a maximum there.", "The values leave out spin–orbit coupling."], "structure": {"cell": {"a": 9.984, "b": 3.98, "c": 14.917, "beta": 106.38}, "sites": [["Y", "4i", 0.0362, 0, 0.3901], ["Y", "4i", 0.1073, 0, 0.9238], ["Y", "4i", 0.2479, 0, 0.2389], ["Ir", "4i", 0.2637, 0, 0.6246], ["Cu", "4i", 0.3625, 0, 0.4657], ["Cu", "4i", 0.3999, 0, 0.9243], ["Cu", "4i", 0.4668, 0, 0.7735]], "relaxed_in": "r²SCAN", "starting_structure": "a calculated one from the Alexandria database"}, "values": {"mean_charges_e": {"Y": 1.59, "Ir": -1.75, "Cu": -1.0}, "charges_of_unlike_sites_e": {"Y1": 1.67, "Y2": 1.51, "Y3": 1.58, "Cu1": -0.42, "Cu2": -1.41, "Cu3": -1.19}, "mean_basin_volumes_Å3": {"Y": 16.8, "Ir": 26.4, "Cu": 21.8}}, "ground_state": {"method": "r²SCAN", "program": "our DFT code", "energy_above_hull_meV_per_atom": 81, "magnetic_order": "none"}, "run_times": {"this_property": ["Our DFT code, r²SCAN single point with Bader charges (14 atoms, 400 k-points): 41 s on 16 vCPUs (Intel Xeon)."]}}